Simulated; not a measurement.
{"step": "cyclo[CH2CH2CH2CH2CH2CH2CH2CH]* → cyclo[CH2CH2CH2CH2CH2CH2CHCH]* + H*", "face": "Cu(111)", "about": "Part of a network of reactions for the thermal atomic layer deposition of Cu on itself. The slab was cut from the crystal at rev-vdW-DF2's lattice (a = 3.608 Å), and is 6.2 Å thick, with its lowest 50% of atoms held. In rev-vdW-DF2's tests of this slab with Cl, CO and an adatom, a finer k-mesh than the energies' moved an energy of adsorption by up to 0.02 eV (1.4%), a wider cell (where the site was the same) by 0.03 eV (2.2%), and more held layers by 0.04 eV (3.0%), where the percentages are of those energies' mean size.", "method": "Plane-wave PAW DFT in our DFT code. rev-vdW-DF2 made the structures and vibrations, from starts that learned potentials proposed, and r²SCAN+rVV10, optB88-vdW and RPBE are single points on those structures. optB88-vdW is close kin to rev-vdW-DF2, so their agreement shows little, and RPBE has no dispersion, so it binds large fragments too weakly. A star marks what is adsorbed. Each fragment is alone in its cell on a clean face, where a film that grows is crowded and rough. Energies are electronic, with no zero-point energy unless they say so. The slab is Cu64, with its lowest 32 atoms held, in a cell of 0.90 nm² by 25 Å, with a dipole correction. Its k-mesh is 2×2 shifted for structures and 4×4 shifted for energies, which are extrapolated from a Gaussian smearing of 0.2 eV. Each energy had a search for lower electronic states. rev-vdW-DF2's also tested for a magnet, and the other methods have spin only where it found one. Wavenumbers are with the slab held still, so by the reduced mass the stretch of a bond to one of its atoms is too low, by up to about half where that atom is much the lighter. Reactants and products are each at their lowest found, and apart, from runs that aren't among those timed here. Atoms count as bonded within 1.22 times the sum of their covalent radii plus 0.1 Å, and hollows of different stacking aren't told apart.", "search": "The learned potential PET-MAD began 18 scans and 40 guesses with the bonds half made, and refined the lowest, which it also tried at 24 other places. Another learned potential climbed from 32 copies of the lowest tops. DFT tried 3 of the lowest paths, and a lower one may exist. Moves between sites and conformers are taken to be faster than the step. One calculator jumped between all these structures, which is the likely cause of any warning on its trajectory's energy.", "known_errors": ["Against 15 barriers of small molecules on Ru, Rh, Ir and NiAl, derived from measurements (three are those of functionals that match molecular beams, one of them RPBE), the mean absolute error was 0.41 eV (46% of the mean size) in rev-vdW-DF2, 0.50 (55%) in r²SCAN+rVV10, 0.35 (39%) in optB88-vdW and 0.16 (18%) in RPBE. On average rev-vdW-DF2 put the 7 from the gas 0.56 eV (77%) too low, the 5 splittings on the surface 0.29 eV (31%) too low and the 3 recombinations 0.28 eV (22%) too high. In rev-vdW-DF2, 29 differences between them of over 0.2 eV (0.87 on average) were 58% off, and 86% had the right sign. So rev-vdW-DF2 missed our pass mark (0.2 eV and 25%, with differences under 50% off and 85% right in sign). RPBE met it. Trends between faces are barely tested. No measured case had a halogen, a precursor or a large ligand, or was on Mo or a silicide.", "A random 162 steps were searched again on PET-MAD alone, about three times as hard and from another seed. In rev-vdW-DF2 its top was over 0.1 eV lower (about 14% of a typical barrier) in 24, and that much higher in 11. Only 10 of the lower ones were converged saddles that lead to the products, and those were at most 0.5 eV lower.", "As a test of the program alone, VASP made r²SCAN+rVV10 single points on the same structures for 1099 steps of smaller fragments without spin. Its barriers differed from our DFT code's by a mean 0.004 eV (0.6% of their mean size), and by at most 0.03."], "outcome": "The top is a saddle that was converged on DFT's forces, with a negative curvature along its mode. DFT relaxations from its two sides gave the structures before and after it. Those could stop at 0.05 eV/Å, so either may be a shelf and no true minimum.", "top_above_the_reactants_eV": {"rev-vdW-DF2": 0.55, "r²SCAN+rVV10": 0.51, "optB88-vdW": 0.63, "RPBE": 0.52, "range": "0.12 eV, 22% of their mean size (0.12 eV without RPBE)"}, "reaction_energy_eV": {"rev-vdW-DF2": -0.24, "r²SCAN+rVV10": -0.34, "optB88-vdW": -0.21, "RPBE": -0.3, "range": "0.13 eV, 48% of their mean size (0.13 eV without RPBE)", "signs": "agree"}, "rates": {"about": "By transition-state theory, at kT/h over the highest in free energy of the top and the two sides, with no tunnelling, diffusion or count of equivalent paths. Where two fragments meet, a constant is per site, and is to be multiplied by both coverages. The adsorbate's atoms vibrate harmonically on a rigid slab, with imaginary modes and those under 50 cm⁻¹ raised to that, which understates the entropy of what is loosely bound.", "°C": [200, 300, 400], "forward": {"rev-vdW-DF2_zero_point_change_to_the_top_eV": -0.14, "rev-vdW-DF2_prefactor_over_the_top_at_300_°C_per_s": "1.3e+13", "log10_rate_constant_per_s": {"rev-vdW-DF2": [8.7, 9.5, 10.1], "r²SCAN+rVV10": [9.1, 9.8, 10.4], "optB88-vdW": [7.8, 8.8, 9.5], "RPBE": [9.0, 9.7, 10.3], "range": [1.3, 1.0, 0.9], "range_without_RPBE": [1.3, 1.0, 0.9]}}, "backward": {"rev-vdW-DF2_zero_point_change_to_the_top_eV": -0.04, "rev-vdW-DF2_prefactor_over_the_top_at_300_°C_per_s": "4.4e+12", "log10_rate_constant_per_s": {"rev-vdW-DF2": [4.6, 6.1, 7.1], "r²SCAN+rVV10": [4.0, 5.5, 6.6], "optB88-vdW": [4.1, 5.6, 6.7], "RPBE": [4.3, 5.8, 6.9], "range": [0.6, 0.6, 0.5], "range_without_RPBE": [0.6, 0.6, 0.5]}}}, "in_rev-vdW-DF2": {"apart": {"cyclo[CH2CH2CH2CH2CH2CH2CH2CH]*": "C to 1 Cu", "cyclo[CH2CH2CH2CH2CH2CH2CHCH]*": "C to 1 Cu", "H*": "H to 3 Cu"}, "along_the_path": {"before": {"eV_against_the_top_on_the_structures_mesh": -0.43, "parting_C3–H5_Å": 1.11, "bonded": "C to 1 Cu"}, "top": {"eV_against_the_top_on_the_structures_mesh": 0.0, "parting_C3–H5_Å": 1.44, "bonded": "C to 1 Cu (×2); H to 1 Cu"}, "after": {"eV_against_the_top_on_the_structures_mesh": -0.74, "parting_C3–H5_Å": 3.75, "bonded": "H to 3 Cu"}}, "at_the_top": {"bonds_to_the_slab_Å": {"C1–Cu(s)": [2.18], "C3–Cu(s)": [2.32], "H5–Cu(s)": [1.75]}, "own_bonds_Å": {"C1–C3": 1.45, "C3–C6": 1.52, "C6–C9": 1.54, "C9–C12": 1.53, "C12–C15": 1.54, "C15–C18": 1.53, "C1–C21": 1.51, "C18–C21": 1.54}, "bader_charge_e": -0.14, "bader_charges_e": {"C1": -0.14, "C3": -0.07, "C6": 0.05, "C9": 0.05, "C12": 0.04, "C15": 0.04, "C18": 0.05, "C21": 0.04}, "work_function_eV": {"clean": 5.02, "with_it": 3.93}, "d_band_centre_of_the_bonded_atoms_when_clean_eV": -2.44, "largest_move_of_a_slab_atom_Å": 0.27, "wavenumbers_cm-1": "910i 33 39 48 101 111 123 167 216 246 278 350 369 415 462 496 522 690 731 750 796 822 835 858 881 953 965 973 1004 1053 1083 1092 1110 1137 1151 1189 1199 1225 1237 1264 1270 1292 1310 1325 1327 1339 1346 1349 1382 1406 1429 1430 1435 1444 1448 2854 2908 2914 2918 2923 2932 2937 2947 2954 2956 2959 2967 2984 2994", "structure_Å": "C1 0.00 0.00 2.32; H2 -0.12 1.09 2.39; C3 -1.22 -0.76 2.45; H4 -2.12 -0.13 2.58; H5 -1.71 -1.32 1.21; C6 -1.26 -2.04 3.27; H7 -2.03 -2.72 2.87; H8 -0.30 -2.58 3.17; C9 -1.59 -1.75 4.74; H10 -2.64 -1.43 4.81; H11 -1.52 -2.70 5.30; C12 -0.71 -0.69 5.42; H13 -1.04 -0.63 6.47; H14 -0.91 0.30 4.99; C15 0.80 -0.97 5.37; H16 1.24 -0.75 6.36; H17 0.98 -2.05 5.21; C18 1.59 -0.16 4.34; H19 1.40 0.91 4.50; H20 2.67 -0.32 4.51; C21 1.33 -0.49 2.85; H22 2.14 0.00 2.28; H23 1.46 -1.57 2.68; Cu(s) -0.48 -0.52 0.26"}}, "run_times": ["a search for a fragment's poses with the learned potential PET-MAD (87 atoms): 612 s on 16 vCPUs (Intel Xeon).", "a search for a step's saddles with the learned potential PET-MAD (87 atoms): 1,140 s on 16 vCPUs (AMD EPYC).", "rev-vdW-DF2 search for a saddle and its ends in our DFT code, with the learned potential PET-MAD choosing the steps (87 atoms): 2,753 s on 16 vCPUs (Intel Xeon).", "rev-vdW-DF2 relaxation of a slab in our DFT code (64 atoms): 33 s on 16 vCPUs (AMD EPYC).", "rev-vdW-DF2 single point on a slab in our DFT code, with a search for lower electronic states, 3 runs (64 to 87 atoms): 22 to 1,328 s each on 16 vCPUs (AMD EPYC, Intel Xeon).", "r²SCAN+rVV10 single point on a slab in our DFT code, with a search for lower electronic states, 2 runs (64 to 87 atoms): 210 to 339 s each on 16 vCPUs (AMD EPYC).", "optB88-vdW single point on a slab in our DFT code, with a search for lower electronic states, 2 runs (64 to 87 atoms): 73 to 112 s each on 16 vCPUs (AMD EPYC, Intel Xeon).", "RPBE single point on a slab in our DFT code, with a search for lower electronic states, 2 runs (64 to 87 atoms): 50 to 134 s each on 16 vCPUs (AMD EPYC, Intel Xeon).", "searches for saddles and their ends with a learned potential, and not DFT (87 atoms): 20 s on one shared H100.", "rev-vdW-DF2 force constants of an adsorbate by finite differences in our DFT code, 4 runs (87 atoms): 403 to 890 s each on 16 vCPUs (AMD EPYC, Intel Xeon)."]}